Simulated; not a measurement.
{"formula": "Y2NbRu2", "space_group": "Immm", "property": "Bader charges", "method": {"name": "r²SCAN, with Bader's analysis of the density", "program": "our DFT code", "known_error": "In our tests on over 100 crystals, our DFT code's and VASP's mean charges of an element differed by 0.01 e in the median, and by about 0.3 e at most, in perchlorates, where our DFT code's match a calculation with all the electrons."}, "notes": ["A Bader charge is not an oxidation state: in a salt it's usually smaller, and in an alloy it also counts how the atoms share the space.", "Our own script averages the atoms' charges, and gives any maximum of the density on a bond between two like atoms of a non-metal or metalloid to those atoms.", "Electrons between the atoms, as in an electride, count as an atom's unless the density has a maximum there."], "structure": {"cell": {"a": 3.926, "b": 5.806, "c": 9.243}, "sites": [["Y", "4i", 0, 0, 0.295], ["Nb", "2b", 0, 0.5, 0.5], ["Ru", "4g", 0, 0.2732, 0]], "relaxed_in": "r²SCAN", "starting_structure": "a calculated one from the Alexandria database"}, "values": {"mean_charges_e": {"Y": 1.57, "Nb": 0.31, "Ru": -1.72}, "mean_basin_volumes_Å3": {"Y": 16.2, "Nb": 20.8, "Ru": 26.1}}, "ground_state": {"method": "r²SCAN", "program": "our DFT code", "energy_above_hull_meV_per_atom": 11, "magnetic_order": "none"}, "run_times": {"this_property": ["Our DFT code, r²SCAN single point with Bader charges (5 atoms, 864 k-points): 20 s on 4 vCPUs (AMD EPYC)."]}}